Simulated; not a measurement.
{"formula": "TaNi7As2", "space_group": "I4/mmm", "property": "plasma frequency and Fermi velocity", "method": {"name": "r²SCAN", "program": "The DFT code and BoltzTraP2 26.3.1", "known_error": "In our tests on 28 metals, its plasma frequencies missed the measured ones by 13% in the median and were mostly too high, most of all in the magnets Fe and FeSn, at 1.7 and 2.6 times the measured."}, "notes": ["BoltzTraP2 interpolated the bands from 975 irreducible k-points. The sums over the Fermi surface are at 300 K, without spin–orbit coupling. The plasma frequency is Drude's, unscreened. All electrons are taken to have one mean free path λ, which isn't calculated. Correlations that make electrons heavier are left out.", "These are the figures of the magnetic order that is given, and can change much with that order."], "caution": "The crystal's structure or ground state is in some doubt; see the notes after the results.", "structure": {"cell": {"a": 3.669, "c": 19.024}, "sites": [["Ta", "2a", 0, 0, 0], ["Ni", "2b", 0, 0, 0.5], ["Ni", "4d", 0, 0.5, 0.25], ["Ni", "8g", 0, 0.5, 0.094], ["As", "4e", 0, 0, 0.3263]], "relaxed_in": "r²SCAN", "starting_structure": "a calculated one from the Alexandria database"}, "values": {"plasma_frequency_eV": 2.87, "rms_fermi_velocity_1e5_m_per_s": 2.75, "resistivity_times_mean_free_path_1e-16_ohm_m2": 20.5, "lowest_plasma_frequency_eV": 1.87, "highest_plasma_frequency_eV": 3.26, "resistivity_times_mean_free_path_along_best_axis_1e-16_ohm_m2": 15.8, "resistivity_times_mean_free_path_along_worst_axis_1e-16_ohm_m2": 50.9, "spin_polarisation_of_current_percent": 27}, "ground_state": {"method": "r²SCAN", "program": "dft", "energy_above_hull_meV_per_atom": 50, "magnetic_order": "ferromagnetic", "kind_of_order_is_decided_in_this_method": false}, "notes_on_the_results": {"notes": ["The plasma frequency is 3.26 eV in the ab plane and 1.87 along c, with a root mean square of 2.87.", "The resistivity times λ is 15.8 × 10⁻¹⁶ Ω m² in the ab plane and 50.9 along c, with a harmonic mean of 20.5.", "The mean plasma frequency is 2.29 eV for the majority spin and 1.74 eV for the minority spin, which add in squares. In these sums the two spins have 0.36 and 0.18 states per eV and atom, with root-mean-square velocities of 2.69 and 2.88 × 10⁵ m/s. With one relaxation time, the current's spin polarisation is 27%, in favour of the majority spin.", "The remaining notes are on the crystal's structure and ground state.", "The magnetic order is undecided, since the lowest states are too close to rank with confidence. DFT often gives a metal weak moments that the real one lacks, so this one's may not be real."]}, "run_times": {"this_property": ["r²SCAN single point with band energies, 8 runs (10 atoms, 784 k-points, spin-polarised): from 13 s (bands at 157 k-points) to 56 s (bands at 456 k-points) on 16 vCPUs, summing to 4.3 min.", "BoltzTraP2, band interpolation and Boltzmann transport, 4 runs (10 atoms, 15 bands): from 4 s (72 irreducible k-points) to 12 s (975 irreducible k-points) on 4 vCPUs (Intel Xeon), summing to 29 s.", "Together these used 72 vCPU-minutes."]}}